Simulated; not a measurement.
{"formula": "CaB2C2", "space_group": "I4/mcm", "property": "large polarons", "method": {"name": "r²SCAN, by Fröhlich's model and Feynman's solution of it, from the band masses, the Born charges and the vibrations at Γ", "program": "dft", "known_error": "In our tests on six simple semiconductors and halides, the electrons' coupling lay within 20% of the value that follows from measurements in five (listed by Devreese, arXiv:cond-mat/0004497) and was half of it in CuCl (whose measured phonon we took from memory), and holes, edges of d or f bands and compounds of Pb, Bi or Po weren't tested."}, "notes": ["Masses are in electron masses, at the polar phonons' energy from each band edge, and α is the Fröhlich coupling. The model leaves out short-range forces, which can trap a carrier whatever its α.", "Here k is in the reciprocal vectors of the cell that is given."], "caution": "Some of these results are doubtful; see the notes after them.", "values": {"electron_frohlich_coupling": 0.339, "electron_polaron_binding_meV": 26, "electron_polaron_mass_m_e": 0.66, "hole_frohlich_coupling": 0.34, "hole_polaron_binding_meV": 26, "hole_polaron_mass_m_e": 0.56, "mean_longitudinal_polar_phonon_meV": 77}, "structure": {"cell": {"a": 5.346, "c": 7.391}, "sites": [["Ca", "4a", 0, 0, 0.25], ["B", "8h", 0.1385, 0.6385, 0], ["C", "8h", 0.3404, 0.8404, 0]], "relaxed_in": "r²SCAN", "starting_structure": "a calculated one from the Materials Project"}, "ground_state": {"method": "r²SCAN", "program": "dft", "energy_above_hull_meV_per_atom": 0, "magnetic_order": "none"}, "notes_on_the_results": {"notes": ["ε∞ is 12.24 and ε₀ is 18.8, and 1/ε∞ − 1/ε₀, as a mean over directions, is 0.0301. The longitudinal polar modes that screen most lie between 35 and 157 meV. One mean stands for them only roughly.", "Electrons, at a point near k = (0, 0, 0.82): the conductivity mass is 0.62, and α uses ⟨√m⟩² = 0.63. Summed over the polar modes, α is 0.34, and with a mean phonon of 77 meV the length √(ħ/2mω) is 8.9 Å. The polaron is bound by 26.1 meV, and its mass is 0.66.", "Holes, at a point near k = (0.3, 0.3, 0): the conductivity mass is 0.53, and α uses ⟨√m⟩² = 0.61. Summed over the polar modes, α is 0.34, and with a mean phonon of 76 meV the length √(ħ/2mω) is 9.1 Å. The polaron is bound by 25.9 meV, and its mass is 0.56. With the band's anisotropy, the coupling is taken to add to the polaron's mass as α = 0.38 would in a round band. By direction and band, the masses run from about 0.26 to 1.3 or more, so one mass stands for them only roughly.", "With so narrow a calculated gap, ε∞ and a light band's mass can be far off, and the polarons' values with them.", "The remaining notes are on the crystal's structure and ground state.", "At its size, the gap in r²SCAN is typically 20 to 40% too narrow, by our tests, and can be under half the real one."]}, "run_times": {"this_property": ["r²SCAN DFPT Γ-point phonons, permittivity and Born charges with their ground state (10 atoms, 192 k-points, 9×9×9 k-mesh for the density and further k-points of its own for the field's response): 22 s on 16 vCPUs (AMD EPYC).", "r²SCAN single point with band energies, 2 runs (10 atoms, 192 k-points): 5 s (bands at 49 k-points) and 8 s (bands at 91 k-points) on 4 vCPUs (AMD EPYC).", "Together these used 6.7 vCPU-minutes."]}}